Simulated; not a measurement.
{"formula": "Mg2MnN2", "space_group": "C2/m", "property": "altermagnetism and spin splitting", "method": {"name": "r²SCAN", "program": "dft", "known_error": "Its classing of a given order agreed with a second analysis for all 137 antiferromagnets in our tests, so it is as sure as the calculated order and structure."}, "notes": ["The remaining notes are on the crystal's structure and ground state.", "r²SCAN can choose the wrong magnetic order, or give one to a crystal that really has none."], "caution": "The crystal's structure or ground state is in some doubt; see the notes after the results.", "values": {"is_altermagnet": false, "largest_spin_moment_within_a_sphere_μB": 2.94}, "structure": {"cell": {"a": 9.769, "b": 4.241, "c": 6.203, "beta": 112.93}, "sites": [["Mg", "4i", 0.0114, 0, 0.2287], ["Mg", "4i", 0.3319, 0, 0.9286], ["Mn", "4i", 0.3487, 0, 0.4002], ["N", "4i", 0.1791, 0, 0.1064], ["N", "4i", 0.4972, 0, 0.7206]], "relaxed_in": "r²SCAN", "starting_structure": "a calculated one from the Materials Project"}, "ground_state": {"method": "r²SCAN", "program": "dft", "energy_above_hull_meV_per_atom": 64, "magnetic_order": "antiferromagnetic"}, "notes_on_the_results": {"notes": ["In the calculated order, spins are opposed in all of the Mn–Mn pairs at 2.72 Å and in all at 3.41 Å. The real crystal's pattern can be another.", "It isn't an altermagnet, since an inversion takes one spin's atoms to the other's, which makes the two spins' bands the same at every k-point. None of the orders that were searched is one.", "The remaining notes are on the crystal's structure and ground state.", "Without a U, the gap in r²SCAN of a compound with moments on an open d shell can be several times too narrow."]}}